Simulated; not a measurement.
{"formula": "CoSnTeO6", "space_group": "P-31c", "property": "infrared spectrum", "method": {"name": "r²SCAN+U (U = 2.3 eV on Co), from the harmonic vibrations at Γ and the Born charges, with those charges from Berry phases, and with the electronic permittivity in HSE06", "program": "dft", "known_error": "In our tests of r²SCAN on 200 measured infrared and Raman lines of 41 crystals, half of the frequencies were within 1.6% and nine in ten within 7%, soft ones worst, but no intensity was compared with a measurement; none of those tests was on a magnet."}, "notes": ["In our tests HSE06's electronic permittivity was 5% below the measured one in MnO, and 7 to 25% below PBEsol+U's in four oxides.", "By symmetry, the optical modes are 3A1g + 8Eg, seen in Raman spectra alone; 5A2u + 9Eu, seen in infrared spectra alone; and 4A1u + 5A2g, seen in neither.", "Only a few kinds of bond are examined in naming a mode's motion, so it may also stretch others.", "The lines are at their harmonic, transverse frequencies. Stability away from Γ wasn't calculated. Intensities are areas, averaged over directions and for a mole of the formula as it's written. A relative one has the largest as 100, and is null where symmetry forbids the line. Brackets give the direction of the field that is absorbed. Only the main shares of the kinetic energy are given.", "The values leave out spin–orbit coupling.", "The remaining notes are on the crystal's structure and ground state.", "In our tests on oxides, the gap in r²SCAN with a U missed measured ones by 0.5 eV on average, and was about as often too wide as too narrow.", "r²SCAN+U can choose the wrong magnetic order, or give one to a crystal that really has none."], "values": {"infrared_active_lines": 14, "strongest_line_cm-1": 540, "its_intensity_km_per_mol": 2149, "total_intensity_km_per_mol": 5619, "highest_polar_longitudinal_frequency_cm-1": 718, "lines": [{"frequency_cm-1": 77, "symmetry": "Eg", "relative_intensity": null, "raman_active": true, "kinetic_energy": "Sn 38%, Te 37%, O 25%"}, {"frequency_cm-1": 102, "symmetry": "A2g", "relative_intensity": null, "raman_active": false, "kinetic_energy": "Sn 86%"}, {"frequency_cm-1": 132, "symmetry": "A2u (∥ c)", "relative_intensity": 0, "raman_active": false, "kinetic_energy": "Sn 55%, Te 37%"}, {"frequency_cm-1": 142, "symmetry": "A2g", "relative_intensity": null, "raman_active": false, "kinetic_energy": "Te 74%, O 21%"}, {"frequency_cm-1": 153, "symmetry": "A2u (∥ c)", "relative_intensity": 10, "raman_active": false, "kinetic_energy": "Co 82%"}, {"frequency_cm-1": 161, "symmetry": "Eu (⊥ c)", "relative_intensity": 0, "raman_active": false, "kinetic_energy": "Co 93%"}, {"frequency_cm-1": 183, "symmetry": "Eu (⊥ c)", "relative_intensity": 7, "raman_active": false, "kinetic_energy": "Co 84%"}, {"frequency_cm-1": 191, "symmetry": "A1u", "relative_intensity": null, "raman_active": false, "kinetic_energy": "Co 98%"}, {"frequency_cm-1": 220, "symmetry": "Eu (⊥ c)", "relative_intensity": 2, "raman_active": false, "kinetic_energy": "O 88%"}, {"frequency_cm-1": 269, "symmetry": "Eg", "relative_intensity": null, "raman_active": true, "kinetic_energy": "O 61%, Sn 24%, Te 15%"}, {"frequency_cm-1": 277, "symmetry": "A2u (∥ c)", "relative_intensity": 0, "raman_active": false, "kinetic_energy": "O 85%"}, {"frequency_cm-1": 296, "symmetry": "Eu (⊥ c)", "relative_intensity": 25, "raman_active": false, "kinetic_energy": "Sn 46%, O 39%"}, {"frequency_cm-1": 317, "symmetry": "Eg", "relative_intensity": null, "raman_active": true, "kinetic_energy": "O 55%, Sn 32%"}, {"frequency_cm-1": 327, "symmetry": "A2g", "relative_intensity": null, "raman_active": false, "kinetic_energy": "O 96%"}, {"frequency_cm-1": 339, "symmetry": "Eu (⊥ c)", "relative_intensity": 26, "raman_active": false, "kinetic_energy": "O 62%, Te 32%"}, {"frequency_cm-1": 362, "symmetry": "Eg", "relative_intensity": null, "raman_active": true, "kinetic_energy": "O 78%, Te 22%"}, {"frequency_cm-1": 365, "symmetry": "A1u", "relative_intensity": null, "raman_active": false, "kinetic_energy": "O 99%"}, {"frequency_cm-1": 401, "symmetry": "A1g", "relative_intensity": null, "raman_active": true, "kinetic_energy": "O 100%"}, {"frequency_cm-1": 473, "symmetry": "Eg", "relative_intensity": null, "raman_active": true, "kinetic_energy": "O 96%", "motion": "stretches Sn–O"}, {"frequency_cm-1": 486, "symmetry": "Eu (⊥ c)", "relative_intensity": 30, "raman_active": false, "kinetic_energy": "O 95%", "motion": "stretches Sn–O"}, {"frequency_cm-1": 525, "symmetry": "A2u (∥ c)", "relative_intensity": 40, "raman_active": false, "kinetic_energy": "O 80%", "motion": "stretches Sn–O"}, {"frequency_cm-1": 540, "symmetry": "Eu (⊥ c)", "relative_intensity": 100, "raman_active": false, "kinetic_energy": "O 89%", "motion": "stretches Sn–O and Te–O"}, {"frequency_cm-1": 553, "symmetry": "A2g", "relative_intensity": null, "raman_active": false, "kinetic_energy": "O 94%", "motion": "stretches Sn–O"}, {"frequency_cm-1": 554, "symmetry": "Eg", "relative_intensity": null, "raman_active": true, "kinetic_energy": "O 91%", "motion": "stretches Sn–O"}, {"frequency_cm-1": 565, "symmetry": "Eg", "relative_intensity": null, "raman_active": true, "kinetic_energy": "O 99%", "motion": "stretches Te–O"}, {"frequency_cm-1": 587, "symmetry": "Eu (⊥ c)", "relative_intensity": 0, "raman_active": false, "kinetic_energy": "O 100%", "motion": "stretches Te–O"}, {"frequency_cm-1": 608, "symmetry": "A2u (∥ c)", "relative_intensity": 13, "raman_active": false, "kinetic_energy": "O 91%", "motion": "stretches Te–O"}, {"frequency_cm-1": 610, "symmetry": "A1g", "relative_intensity": null, "raman_active": true, "kinetic_energy": "O 100%", "motion": "stretches Sn–O"}, {"frequency_cm-1": 615, "symmetry": "A1u", "relative_intensity": null, "raman_active": false, "kinetic_energy": "O 99%", "motion": "stretches Sn–O"}, {"frequency_cm-1": 638, "symmetry": "Eg", "relative_intensity": null, "raman_active": true, "kinetic_energy": "O 95%", "motion": "stretches Te–O"}, {"frequency_cm-1": 659, "symmetry": "Eu (⊥ c)", "relative_intensity": 7, "raman_active": false, "kinetic_energy": "O 95%", "motion": "stretches Te–O"}, {"frequency_cm-1": 672, "symmetry": "A1u", "relative_intensity": null, "raman_active": false, "kinetic_energy": "O 100%", "motion": "stretches Te–O"}, {"frequency_cm-1": 672, "symmetry": "A1g", "relative_intensity": null, "raman_active": true, "kinetic_energy": "O 100%", "motion": "stretches Te–O"}, {"frequency_cm-1": 698, "symmetry": "A2g", "relative_intensity": null, "raman_active": false, "kinetic_energy": "O 82%", "motion": "stretches Te–O"}]}, "structure": {"cell": {"a": 5.216, "c": 8.913}, "sites": [["Co", "2b", 0, 0, 0], ["Sn", "2c", "1/3", "2/3", 0.25], ["Te", "2d", "2/3", "1/3", 0.25], ["O", "12i", 0.0189, 0.3603, 0.631]], "relaxed_in": "r²SCAN+U (U = 2.3 eV on Co)", "starting_structure": "a calculated one from the Alexandria database"}, "ground_state": {"method": "r²SCAN+U", "program": "dft", "energy_above_hull_meV_per_atom": 63, "magnetic_order": "antiferromagnetic"}, "notes_on_the_results": {"notes": ["The Born charges, as means over directions and each element's atoms, are 2.56 for Co, 3.96 for Sn, 4.94 for Te and −1.91 for O. A line's dipole needn't follow from the mean Born charges, since their principal values run from 2.90 to 4.49 for Sn and from −2.44 to −1.17 for O."]}, "run_times": {"this_property": ["r²SCAN+U finite-difference Γ-point phonons with their ground state (18 atoms, 75 k-points, spin-polarised): 5.8 min on 16 vCPUs (AMD EPYC).", "r²SCAN+U single point with Berry-phase polarisation, 10 runs (18 atoms, 144 k-points, spin-polarised): 10 to 47 s each on 16 vCPUs (AMD EPYC), summing to 5.6 min.", "HSE06 single point (18 atoms, 32 k-points, spin-polarised): 2.3 min on 16 vCPUs (AMD EPYC).", "HSE06 DFPT permittivity and Born charges with their ground state (18 atoms, 32 k-points, further k-points of its own for the field's response, spin-polarised): 3.7 min on 32 vCPUs (AMD EPYC).", "Together these used 5.6 vCPU-hours."]}}